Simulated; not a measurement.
{"formula": "Fe3O2(BO3)", "space_group": "Pbam", "property": "orbital make-up of the electronic states", "method": {"name": "r²SCAN+U (U = 2.5 eV on Fe), with Löwdin's projections of the states", "program": "our DFT code", "known_error": "In our tests on eleven compounds of Cr to Ni, VASP's U, which acts on other orbitals than our DFT code's, gave the d states 1 to 9 points more of the valence edge, in one made the lowest empty state another band's, and moved the d states' centre up by up to 0.4 eV and the anion's p down by up to 0.6 in the five where those were compared, while another choice of orbitals often changes a share by 10 to 60% of itself."}, "notes": ["Our DFT code projects the states on free atoms' orbitals, made orthogonal by Löwdin's method, and our own script averages over energy, so counts and shares are approximate.", "A shell's centre is the mean energy of the middle 80% of its filled states, over all its element's atoms, and its marks are the means around their 10% and 90% points. Its count includes its share of the bonds, so a formally empty shell has one too.", "What a shell has below the lowest energy that is counted, as in the 2s bands of N, O and F, is left out, so its count can be short.", "Energies are from the valence-band top, and states are counted down to −12 eV. A shell may have gaps between its marks, so its centre is a mean and needn't be a level. Weight in a distant band can pull a mark far out, and the centre too.", "The U lowers the filled states of the shell that it acts on and raises the empty ones, so these figures depend on its size.", "The shares of the highest filled and the lowest empty state are means over any states that are degenerate with them. Those within 0.3 eV can differ, since a flatter band nearby can outweigh that state.", "The rest of the states lies in shells that aren't named, such as most elements' outer s, or in no orbital, as between the atoms. Most metals' empty p shells aren't projected on, so their neighbours' counts and shares take in part of that weight.", "The remaining notes are on the crystal's structure and ground state.", "In our tests on oxides, the gap in r²SCAN with a U missed measured ones by 0.5 eV on average, and was about as often too wide as too narrow.", "r²SCAN+U can choose the wrong magnetic order, or give one to a crystal that really has none."], "caution": "The crystal's structure or ground state is in some doubt; see the notes after the results.", "values": {"filled_shells": {"Fe 3d": {"electrons_per_atom": 6.0, "centre_eV": -4.49, "lower_mark_eV": -7.9, "upper_mark_eV": -0.7}, "B 2p": {"electrons_per_atom": 1.0, "centre_eV": -6.35, "lower_mark_eV": -7.9, "upper_mark_eV": -3.6}, "O 2p": {"electrons_per_atom": 5.1, "centre_eV": -4.59, "lower_mark_eV": -7.7, "upper_mark_eV": -1.9}}, "shares_within_0.3_eV_of_the_valence_band_top_percent": {"Fe 3d": 90, "O 2p": 9, "the rest": 1}, "shares_within_0.3_eV_of_the_conduction_band_bottom_percent": {"Fe 3d": 92, "O 2p": 6, "the rest": 2}, "shares_of_the_highest_filled_state_percent": {"Fe 3d": 88, "O 2p": 11, "the rest": 1}, "shares_of_the_lowest_empty_state_percent": {"Fe 3d": 91, "O 2p": 6, "the rest": 3}}, "structure": {"cell": {"a": 9.513, "b": 12.316, "c": 3.08}, "sites": [["Fe", "2a", 0, 0, 0], ["Fe", "2d", 0, 0.5, 0.5], ["Fe", "4g", 0.2444, 0.387, 0], ["Fe", "4h", -0.0018, 0.2261, 0.5], ["B", "4g", 0.2349, 0.638, 0], ["O", "4g", 0.1209, 0.1383, 0], ["O", "4g", 0.1598, 0.542, 0], ["O", "4g", 0.1628, 0.7352, 0], ["O", "4h", 0.1174, 0.918, 0.5], ["O", "4h", 0.1105, 0.3595, 0.5]], "relaxed_in": "r²SCAN+U (U = 2.5 eV on Fe)", "starting_structure": "a measured one from the Crystallography Open Database"}, "ground_state": {"method": "r²SCAN+U", "program": "our DFT code", "energy_above_hull_meV_per_atom": 0, "magnetic_order": "antiferromagnetic"}, "notes_on_the_results": {"notes": ["The remaining notes are on the crystal's structure and ground state.", "The lowest calculated mixture of competing phases rests on the fitted energy of Fe, with which that metal's compounds are usually off by 0.1 eV for each of its atoms, and seldom by over 0.3. Alloys and other metal-rich compounds of Fe are left out in r²SCAN+U, and one of them might lower the mixture.", "In its magnetic order, a distortion shifts atoms by up to 0.03 Å, which is averaged out in the structure that is given.", "The electrons with a U may settle in several states, and this is the lowest that a search found in this cell."]}, "run_times": {"this_property": ["Our DFT code, r²SCAN+U single point with density of states (72 atoms, 36 k-points, 270-point k-mesh for the density of states, spin-polarised): 19 min on 16 vCPUs (AMD EPYC)."]}}